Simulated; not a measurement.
{"defect": "Cu in place of Ga", "place": "0.5 Å into the amorphous InGa₃Zn₂O₈ from interface 2, amorphous InGa₃Zn₂O₈ over amorphous HfO₂", "stack": "amorphous HfO₂ on amorphous InGa₃Zn₂O₈", "series": ["an impurity on one Ga site of amorphous InGa₃Zn₂O₈ (at atom Ga31) in a stack of amorphous HfO₂ on amorphous InGa₃Zn₂O₈, by its element"], "model": "The clean cell has 260 atoms and is 11.0 × 11.0 Å in the plane. It repeats 14 Å of amorphous InGa₃Zn₂O₈ and 12 Å of amorphous HfO₂, with no vacuum. The periodic stack has 14 Å of amorphous InGa₃Zn₂O₈ and 12 Å of amorphous HfO₂, with two abrupt interfaces and no hydrogen. Both glasses were melted and quenched together, with walls to keep their cations from mixing, on the learned potential NEP89, and then annealed on the learned potential PET-MAD, while a restraint kept the layers from polarising along the normal. This one was chosen from 8 that r²SCAN relaxed, by their energies, gaps, built-in fields and odd coordinations. It was quenched as InGaZnO₄, and Ga then replaced half of the In, evenly in depth and on the sites with fewer neighbours. r²SCAN aged it by keeping whichever of 601 local disturbances lowered it, and relaxed its atoms and its period at a fixed area. The glass rearranged on that replacement, with atoms moving by up to 2.3 Å, so a site may have other neighbours than in the InGaZnO₄ stack. It is one model of many possible local structures.", "method": "Plane-wave PAW DFT in our DFT code, with waves that fade out about a cutoff of 510 eV and end at 561, the one k-point (¼, ¼, ¼) and 0.01 eV of Gaussian smearing. The meta-GGA r²SCAN and the screened hybrid HSE06 each relaxed all the atoms, at a fixed lattice. The learned potential PET-MAD, which knows no charge, relaxed 54 starts near this site and proposed 20 forms. Rough neutral single points, and then the relaxed states' orbitals, suggested which charges could be stable with the Fermi level between about -0.2 and 4.5 eV on HSE06's scale below. No charge past ±4 was tried, nor past ±2 in a cell that differs from the clean one only by an O atom or an added H. r²SCAN relaxed the likeliest forms, and some that were built by rule, with the charge +4, +3, +2, +1, 0, −1 or −2. In each charge that it held, it also relaxed any new form among the lowest two that another learned potential found from those forms and 32 or more distortions. That search had two rounds, whose starts and forms are counted together, repeats included. The second had more and other distortions, and handed up to twice as many forms to r²SCAN. HSE06 relaxed the lowest of them and further starts, with the charge +2, +1, 0, −1 or −2. Each charge's lowest state was then solved again, in every functional, with a free spin and a search for lower electronic states. A charge counts only if it stays at the defect. Its periodic images are removed by this study's own solution of Komsa and Pasquarello's model, with a Gaussian charge and a fitted dipole between layers of calculated permittivity, lined up at the far atoms. As a check, HSE06 relaxed each state again in a cell of twice the area, without that search. A layer's band edges are calculated apart, in the same functional on a k-mesh, and lined up by the potential at its inner atoms. They are the bulk material's, and lack a thin layer's confinement, though a monolayer's are those of the lone sheet. A crystal's have r²SCAN's shift from spin–orbit coupling, which nothing else has, and a glass's lie in the tails of its bands. No energy has vibrations or temperature.", "known_errors": "Against 10 measured levels of dangling bonds at Si and SiC under SiO₂, HSE06 was 0.58 eV off on average (28% of the gap). That failed our check, as it did no better between like cases than predicting no change. On Si its +1/0 levels were on average 0.31 eV too low (28%), and its 0/−1 levels 0.13 eV too high (12%). On SiC those of a C adatom over a second-layer C, which may not be the measured centre, were 2.01 eV too high (62%). Against 46 measured levels of main-group defects in bulk crystals, placed in the middle of such stacks' channels, HSE06 gave a value for 43, and was 0.13 eV off on average (7% of the gap). That missed our marks, but beat predicting no change between like cases. Against 24 measured levels of transition metals placed likewise, HSE06 was 0.18 eV off on average (13% of the gap). That passed our check. Against 9 measured levels in insulators, which are less surely assigned, HSE06 gave a value for 7, and was 0.54 eV off on average (8% of the insulator's calculated gap), mostly too low. That missed our marks, but beat predicting no change between like cases. Against 36 measured valence offsets at insulators, HSE06 was 0.73 eV off on average (36% of their size), mostly too low. That missed our marks, but beat predicting no change between like cases. HSE06's isotropic hyperfine couplings were a median of 22% from 9 measured ones. That missed our marks, but beat predicting no change between like cases. A 4×4 k-mesh moved r²SCAN's formation energies of seven defects by up to 0.03 eV (about 1%) in a stack on Si that is 12 Å wide, and a Si vacancy's by 0.18 eV (about 5%) in one of 11 Å. The search for forms had one round unless the method says two, and it can miss a lower one, above all in a glass. After one round, a harder search put some charge over 0.1 eV lower in r²SCAN in 18 of 70 random defects, by 0.55 eV on average (19% of those formation energies) and up to 1.3. After two, a third round did so in 8 of 50 others, by 0.47 eV on average (23% of those formation energies) and up to 1.0. A state with fewer than two unpaired electrons had our DFT code's light search for lower electronic states, and its standard one lowered none of 180 such states. In 139 defects, VASP's r²SCAN levels on the same structures differed by 0.02 eV on average (0.8% of the first layer's HSE06 gap).", "notes": ["In HSE06 these atoms have left their sites in the clean stack, by up to 1.7 Å: in charge +2, O75. The energies and levels of such a charge include that rearrangement.", "In charge 0 the atoms ended in different forms in HSE06 and r²SCAN, so part of their difference is one of structure.", "In HSE06's charge +2 and +1 the stack's own anions have bonded to each other (O61–O75), which takes two holes. A level that makes such a bond may be the stack's own, and the search reaches it beside only some defects.", "A level within about 1 eV of an edge of amorphous InGa₃Zn₂O₈ may be that of a carrier which the glass traps by itself, beside the defect.", "In HSE06 the valence band of amorphous HfO₂ reaches into the gap of amorphous InGa₃Zn₂O₈, to 0.08 eV, so a level or a Fermi level under that lies in that band.", "At a level outside the gap of amorphous InGa₃Zn₂O₈, one of the two charges would in time give its carrier to those bands. It stays at the defect here, since this thin cell's gap is wider or its own atoms hold it."], "conventions": "Edges, levels and orbitals count from each functional's own valence edge of amorphous InGa₃Zn₂O₈, where that layer comes nearest to the defect. A formation energy has the Fermi level there, and exchanges atoms with fcc Cu and α-Ga. A solid element has its r²SCAN structure, a dense k-mesh, and no spin unless it's Cr, Mn, Fe, Co or Ni. A hybrid's energy for a metal is a doubtful zero, as the program often warned there of an unstable state, and its search lowered Co and Ni by 0.1 to 0.3 eV an atom. Atoms keep their numbers in the clean stack. The near atoms' places count from the defect's centre, with z across the layers. Each is at its periodic image nearest that, so a bond may cross the cell's edge. An IAO charge is an atom's charge in our DFT code's intrinsic atomic orbitals. A distortion includes any shift of whole layers against each other, which so small a cell can exaggerate.", "the_site_in_the_clean_stack_in_HSE06": {"atoms": [{"atom": "Ga31", "bonds_angstrom": ["O 1.819", "O 1.852", "O 1.877", "O 1.899"], "bond_angles_degrees": [87.9, 105.3, 109.9, 112.6, 117.7, 122.5], "iao_charge": 1.08}]}, "band_edges_eV": {"HSE06": {"amorphous InGa₃Zn₂O₈": {"valence": 0.0, "conduction": 2.86}, "amorphous HfO₂": {"valence": 0.08, "conduction": 5.63}}, "HISS": {"amorphous InGa₃Zn₂O₈": {"valence": 0.0, "conduction": 3.81}, "amorphous HfO₂": {"valence": 0.15, "conduction": 6.5}}, "TASK": {"amorphous InGa₃Zn₂O₈": {"valence": 0.0, "conduction": 2.71}, "amorphous HfO₂": {"valence": -0.08, "conduction": 5.24}}, "r²SCAN": {"amorphous InGa₃Zn₂O₈": {"valence": 0.0, "conduction": 1.71}, "amorphous HfO₂": {"valence": -0.06, "conduction": 4.38}}}, "lowest held charges as the Fermi level rises through the gap of amorphous InGa₃Zn₂O₈": {"HSE06": ["+2", "+1", "−1"], "HISS": ["+2", "+1", "−1", "−2"], "TASK": ["+1", "0", "−1", "−2"], "r²SCAN": ["+1", "−1"]}, "charge_transition_levels": [{"charges": "+2/+1", "eV": {"HSE06": 0.23, "HISS": 0.39, "TASK": -0.06, "r²SCAN": -0.04}, "against amorphous InGa₃Zn₂O₈": {"in the gap": ["HSE06", "HISS"], "under the valence edge": ["TASK", "r²SCAN"]}, "in_HSE06": {"both_charges_can_be_the_lowest": true, "mass_weighted_distortion_angstrom_root_u": 8.3, "that without the shift of the whole amorphous InGa₃Zn₂O₈ against the rest": 7.4, "note": "The two charges differ in their bonds, so the distortion and any relaxation energy include that rebonding, which may have a barrier.", "from the edges of amorphous InGa₃Zn₂O₈, eV": {"over_valence": 0.23, "under_conduction": 2.63}, "from the edges of amorphous HfO₂, eV": {"over_valence": 0.15, "under_conduction": 5.41}, "at the fixed atoms of charge +2": {"vertical_level_eV": 1.41, "relaxation_energy_eV": 1.18}, "eV in a cell of twice the area": 0.25}}, {"charges": "+1/0", "eV": {"HSE06": 2.04, "HISS": 2.84, "TASK": 0.31, "r²SCAN": 0.44}, "against amorphous InGa₃Zn₂O₈": {"in the gap": ["HSE06", "HISS", "TASK", "r²SCAN"]}, "in_HSE06": {"both_charges_can_be_the_lowest": false, "mass_weighted_distortion_angstrom_root_u": 19.0, "note": "The two charges differ in their bonds, so the distortion and any relaxation energy include that rebonding, which may have a barrier.", "from the edges of amorphous InGa₃Zn₂O₈, eV": {"over_valence": 2.04, "under_conduction": 0.82}, "from the edges of amorphous HfO₂, eV": {"over_valence": 1.96, "under_conduction": 3.59}, "at the fixed atoms of charge +1": {"vertical_level_eV": 3.43, "relaxation_energy_eV": 1.39}, "eV in a cell of twice the area": 2.05}}, {"charges": "+1/−1", "eV": {"HSE06": 1.4, "HISS": 1.94, "TASK": 0.35, "r²SCAN": 0.44}, "against amorphous InGa₃Zn₂O₈": {"in the gap": ["HSE06", "HISS", "TASK", "r²SCAN"]}, "in_HSE06": {"both_charges_can_be_the_lowest": true, "mass_weighted_distortion_angstrom_root_u": 14.1, "note": "The two charges differ in their bonds, so the distortion and any relaxation energy include that rebonding, which may have a barrier.", "from the edges of amorphous InGa₃Zn₂O₈, eV": {"over_valence": 1.4, "under_conduction": 1.46}, "from the edges of amorphous HfO₂, eV": {"over_valence": 1.33, "under_conduction": 4.23}, "eV in a cell of twice the area": 1.41}}, {"charges": "0/−1", "eV": {"HSE06": 0.77, "HISS": 1.05, "TASK": 0.4, "r²SCAN": 0.44}, "against amorphous InGa₃Zn₂O₈": {"in the gap": ["HSE06", "HISS", "TASK", "r²SCAN"]}, "in_HSE06": {"both_charges_can_be_the_lowest": false, "mass_weighted_distortion_angstrom_root_u": 12.7, "note": "The two charges differ in their bonds, so the distortion and any relaxation energy include that rebonding, which may have a barrier.", "from the edges of amorphous InGa₃Zn₂O₈, eV": {"over_valence": 0.77, "under_conduction": 2.09}, "from the edges of amorphous HfO₂, eV": {"over_valence": 0.69, "under_conduction": 4.86}, "at the fixed atoms of charge 0": {"vertical_level_eV": 2.24, "relaxation_energy_eV": 1.47}, "eV in a cell of twice the area": 0.77}}, {"charges": "−1/−2", "eV": {"HSE06": 2.95, "HISS": 3.44, "TASK": 2.34, "r²SCAN": 2.08}, "against amorphous InGa₃Zn₂O₈": {"over the conduction edge": ["HSE06", "r²SCAN"], "in the gap": ["HISS", "TASK"]}, "in_HSE06": {"both_charges_can_be_the_lowest": true, "mass_weighted_distortion_angstrom_root_u": 7.2, "note": "The two charges differ in their bonds, so the distortion and any relaxation energy include that rebonding, which may have a barrier.", "from the edges of amorphous InGa₃Zn₂O₈, eV": {"over_valence": 2.95, "under_conduction": -0.09}, "from the edges of amorphous HfO₂, eV": {"over_valence": 2.87, "under_conduction": 2.69}, "at the fixed atoms of charge −2": {"vertical_level_eV": 1.67, "relaxation_energy_eV": 1.28}, "eV in a cell of twice the area": 2.95}}], "U = E(q+1) + E(q−1) − 2E(q), in eV, by q": {"+1": {"HSE06": 1.81, "HISS": 2.45, "TASK": 0.37, "r²SCAN": 0.48}, "0": {"HSE06": -1.27, "HISS": -1.79, "TASK": 0.09, "r²SCAN": 0.0}, "−1": {"HSE06": 2.18, "HISS": 2.39, "TASK": 1.94, "r²SCAN": 1.64}}, "charge_states": [{"charge": "+2", "formation_energy_eV": {"HSE06": 2.34, "HISS": 1.77, "r²SCAN": 3.89}, "in_HSE06": {"net_spin_moment_mu_B": 0, "atoms": [{"atom": "Cu261", "bonds_angstrom": {"O207": 1.821, "O75": 1.856, "O233": 1.912, "O62": 1.933}, "bond_angles_degrees": [80.2, 82.9, 101.0, 101.5, 152.4, 163.1], "iao_charge": 1.41}, {"atom": "Ga6", "bonds_angstrom": {"O118": 1.839, "O203": 1.855, "O234": 1.9, "O93": 1.911}, "bond_angles_degrees": [98.3, 99.7, 101.7, 108.0, 121.9, 124.6], "iao_charge": 1.09, "iao_charge_in_the_clean_stack": 1.07}, {"atom": "O75", "bonds_angstrom": {"O61": 1.406, "Cu261": 1.856, "In32": 2.324}, "bond_angles_degrees": [106.4, 110.8, 121.5], "iao_charge": -0.39, "iao_charge_in_the_clean_stack": -0.74}, {"atom": "Ga27", "bonds_angstrom": {"O81": 1.857, "O240": 1.861, "O234": 1.982, "O181": 1.991, "O61": 2.043}, "iao_charge": 1.05, "iao_charge_in_the_clean_stack": 1.04}, {"atom": "Zn50", "bonds_angstrom": {"O230": 1.921, "O125": 1.991, "O96": 2.061, "O70": 2.239}, "bond_angles_degrees": [82.1, 84.6, 94.1, 112.0, 113.3, 149.5], "iao_charge": 1.49, "iao_charge_in_the_clean_stack": 1.49}, {"atom": "O103", "bonds_angstrom": {"Ga1": 1.814, "Ga35": 1.936, "Zn54": 1.976}, "bond_angles_degrees": [105.5, 114.9, 138.2], "iao_charge": -0.94, "iao_charge_in_the_clean_stack": -0.95}, {"atom": "Zn54", "bonds_angstrom": {"O245": 1.882, "O103": 1.976, "O81": 2.031, "O96": 2.072}, "bond_angles_degrees": [88.3, 89.2, 104.9, 106.4, 118.3, 143.5], "iao_charge": 1.49, "iao_charge_in_the_clean_stack": 1.51}, {"atom": "O234", "bonds_angstrom": {"Ga6": 1.9, "Ga35": 1.925, "Ga27": 1.982}, "bond_angles_degrees": [108.1, 123.0, 124.4], "iao_charge": -0.81, "iao_charge_in_the_clean_stack": -0.96}], "new_bonds_angstrom": {"Ga27–O234": 1.98, "Zn54–O96": 2.07, "O61–O75": 1.41, "O62–Cu261": 1.93, "O75–Cu261": 1.86, "Hf150–O207": 2.37, "O207–Cu261": 1.82, "O233–Cu261": 1.91}, "broken_bonds_angstrom": {"Ga6–O75": 3.72, "Ga27–O75": 2.95, "Zn50–O103": 2.79, "Zn54–O234": 3.45, "O125–Hf155": 2.99, "Hf151–O207": 3.14}, "largest_move_of_a_host_atom_angstrom": {"within 5 Å": 1.74, "beyond": 0.98}, "localised_orbitals": [{"eV": 1.48, "spin": "both", "filling": 0.0, "share_on_the_near_atoms": 0.91, "largest_shares": {"Cu261": 0.43, "O207": 0.14, "O75": 0.13, "O62": 0.08}}], "included_correction_for_periodic_images_eV": 0.23, "near_atoms_angstrom": {"Cu261": [0.4, -0.58, -0.1], "O75": [-0.99, 0.65, -0.01], "O207": [1.0, 0.65, -1.3], "O61": [-0.5, 1.94, 0.26], "O233": [-0.93, -1.77, 0.59], "O234": [1.15, 0.32, 2.08], "O62": [2.02, -1.57, 0.26], "In32": [-2.65, -0.32, 1.3], "O111": [-0.77, -1.82, -2.29], "Ga27": [0.48, 2.19, 2.04], "O192": [-2.84, -0.82, -1.01], "Hf151": [-1.73, 0.0, -2.72], "Ga35": [2.94, -0.17, 1.56], "Hf150": [0.23, 2.84, -1.76], "Ga6": [0.08, -0.67, 3.3], "O238": [3.31, 0.97, 0.16], "Hf152": [-2.05, -2.76, -1.01], "Hf149": [2.94, 0.79, -1.93], "O203": [0.49, -2.37, 2.7], "O93": [-1.82, -0.49, 3.35], "O70": [-2.89, 1.74, 2.05], "O81": [2.05, 3.12, 1.7], "O240": [-0.11, 1.73, 3.74], "O181": [-0.59, 3.86, 1.97], "O125": [-3.9, 2.39, -0.46], "O230": [-4.69, -0.04, 0.83], "O103": [4.04, 0.85, 2.79], "O118": [0.42, -0.81, 5.1], "Zn54": [3.41, 2.69, 3.14], "Zn50": [-4.94, 1.84, 1.15], "O245": [2.52, 3.03, 4.76], "O96": [4.91, 3.38, 1.89], "Ga1": [5.34, 0.54, 4.02]}}, "change of HSE06's formation energy in a cell of twice the area, eV": -0.12, "higher_forms_without_the_electronic_search": {"HSE06": [{"eV_higher": 0.27, "net_spin_moment_mu_B": 0, "new_bonds_angstrom": {"Ga27–O234": 1.97, "Zn54–O96": 2.04, "O61–O75": 1.4, "O62–Cu261": 1.94, "O75–Cu261": 1.91, "Hf150–O207": 2.44, "O207–Cu261": 1.8, "O233–Cu261": 1.91}, "broken_bonds_angstrom": {"Ga6–O75": 3.3, "Ga27–O61": 2.99, "Zn54–O234": 3.35, "Hf151–O207": 3.15}}], "r²SCAN": [{"eV_higher": 0.18, "net_spin_moment_mu_B": 0, "new_bonds_angstrom": {"Ga27–O234": 1.98, "Zn54–O96": 2.04, "O61–O75": 1.43, "O62–Cu261": 1.98, "O75–Cu261": 1.94, "Hf150–O207": 2.38, "O207–Cu261": 1.84, "O233–Cu261": 1.93}, "broken_bonds_angstrom": {"Ga6–O75": 3.26, "Ga27–O61": 2.97, "Zn54–O234": 3.32, "Hf151–O207": 3.13}}]}}, {"charge": "+1", "formation_energy_eV": {"HSE06": 2.57, "HISS": 2.15, "r²SCAN": 3.85}, "in_HSE06": {"net_spin_moment_mu_B": 1, "atoms": [{"atom": "Cu261", "bonds_angstrom": {"O207": 1.909, "O233": 1.972, "O75": 2.047, "O62": 2.069}, "bond_angles_degrees": [81.6, 88.2, 102.2, 108.1, 137.8, 144.6], "iao_charge": 1.34}, {"atom": "Ga6", "bonds_angstrom": {"O118": 1.833, "O203": 1.847, "O234": 1.883, "O93": 1.929}, "bond_angles_degrees": [98.8, 99.3, 103.6, 107.9, 118.7, 126.3], "iao_charge": 1.09, "iao_charge_in_the_clean_stack": 1.07}, {"atom": "O75", "bonds_angstrom": {"O61": 1.428, "Ga27": 2.001, "Cu261": 2.047, "In32": 2.455}, "bond_angles_degrees": [95.0, 102.9, 108.9, 112.3, 112.8, 124.2], "iao_charge": -0.45, "iao_charge_in_the_clean_stack": -0.74}, {"atom": "O240", "bonds_angstrom": {"Ga27": 1.856, "In25": 2.059, "In37": 2.092}, "bond_angles_degrees": [109.9, 117.2, 125.6], "iao_charge": -0.8, "iao_charge_in_the_clean_stack": -0.8}, {"atom": "In25", "bonds_angstrom": {"O245": 2.051, "O240": 2.059, "O66": 2.062, "O65": 2.136}, "bond_angles_degrees": [95.8, 98.9, 101.6, 116.3, 117.5, 125.4], "iao_charge": 1.28, "iao_charge_in_the_clean_stack": 1.24}, {"atom": "O116", "bonds_angstrom": {"Ga30": 1.873, "Zn56": 1.989, "In37": 2.17}, "bond_angles_degrees": [101.5, 111.5, 128.5], "iao_charge": -0.93, "iao_charge_in_the_clean_stack": -0.9}, {"atom": "Ga27", "bonds_angstrom": {"O240": 1.856, "O81": 1.865, "O181": 1.999, "O75": 2.001, "O234": 2.013}, "iao_charge": 1.05, "iao_charge_in_the_clean_stack": 1.04}, {"atom": "O61", "bonds_angstrom": {"O75": 1.428, "Hf150": 2.192, "In39": 2.212}, "bond_angles_degrees": [108.7, 112.9, 124.4], "iao_charge": -0.43, "iao_charge_in_the_clean_stack": -0.79}], "new_bonds_angstrom": {"Ga27–O234": 2.01, "In32–O233": 2.27, "Zn54–O96": 2.05, "O61–O75": 1.43, "O62–Cu261": 2.07, "O75–Cu261": 2.05, "Hf150–O207": 2.25, "O207–Cu261": 1.91, "O233–Cu261": 1.97}, "broken_bonds_angstrom": {"Ga6–O75": 3.22, "Ga6–O240": 2.49, "In25–O116": 2.68, "Ga27–O61": 2.81, "Zn54–O234": 3.25, "Hf151–O207": 2.97}, "largest_move_of_a_host_atom_angstrom": {"within 5 Å": 1.12, "beyond": 0.97}, "hirshfeld_spins": {"Cu261": 0.75}, "hyperfine_couplings_MHz": [{"atom": "Cu261", "isotope": "Cu-63", "isotropic": -250.4, "principal_values": [-769.2, -155.1, 173.0]}, {"atom": "O75", "isotope": "O-17", "isotropic": -44.2, "principal_values": [-67.8, -32.6, -32.3]}, {"atom": "O207", "isotope": "O-17", "isotropic": -24.5, "principal_values": [-50.8, -11.6, -10.9]}, {"atom": "O233", "isotope": "O-17", "isotropic": -24.6, "principal_values": [-41.8, -16.2, -15.9]}], "localised_orbitals": [{"eV": 3.16, "spin": "down", "filling": 0.0, "share_on_the_near_atoms": 0.85, "largest_shares": {"Cu261": 0.63}}], "included_correction_for_periodic_images_eV": 0.06, "near_atoms_angstrom": {"Cu261": [0.46, -0.56, -0.06], "O75": [-0.58, 1.01, 0.74], "O207": [0.88, 0.75, -1.38], "O233": [-0.95, -1.76, 0.62], "O61": [-1.07, 1.9, -0.25], "O234": [1.37, 0.25, 2.33], "O62": [2.18, -1.64, 0.35], "In32": [-2.56, -0.32, 1.31], "Ga27": [0.5, 2.05, 2.07], "O192": [-2.72, -0.67, -0.98], "O111": [-0.74, -1.77, -2.29], "Hf151": [-1.67, 0.06, -2.73], "Hf150": [0.18, 2.84, -1.79], "O238": [3.26, 0.94, 0.14], "Ga6": [0.15, -0.74, 3.35], "Hf152": [-2.02, -2.7, -1.0], "Hf149": [2.84, 0.83, -1.93], "O203": [0.52, -2.43, 2.71], "O93": [-1.77, -0.52, 3.37], "O81": [2.03, 3.03, 1.67], "O240": [-0.1, 1.7, 3.79], "In39": [-2.48, 3.32, 0.69], "O181": [-0.6, 3.71, 1.91], "In37": [-2.18, 1.65, 4.09], "O118": [0.43, -0.9, 5.16], "In25": [0.84, 2.25, 5.53], "O245": [2.58, 2.99, 4.73], "O116": [-1.53, 1.14, 6.1], "Zn56": [-1.19, -0.81, 6.28], "O65": [1.8, 0.92, 6.91], "O66": [-0.18, 3.51, 6.81], "Ga30": [-2.36, 1.53, 7.73]}}, "change of HSE06's formation energy in a cell of twice the area, eV": -0.1, "higher_forms_without_the_electronic_search": {"r²SCAN": [{"eV_higher": 0.31, "net_spin_moment_mu_B": 1, "new_bonds_angstrom": {"Ga27–O234": 1.99, "In32–O233": 2.28, "Zn54–O96": 2.06, "O61–O75": 1.48, "O61–Hf151": 2.7, "O62–Cu261": 2.05, "O75–Hf150": 2.13, "O111–Cu261": 2.04, "Hf150–O207": 2.65, "O207–Cu261": 1.91, "O233–Cu261": 1.98}, "broken_bonds_angstrom": {"Ga6–O75": 4.16, "Ga6–O240": 2.5, "Ga27–O61": 3.0, "In32–O75": 3.81, "Zn50–O103": 2.57, "Zn54–O234": 3.37}}, {"eV_higher": 0.5, "net_spin_moment_mu_B": 1, "new_bonds_angstrom": {"In32–O233": 2.25, "O75–Cu261": 1.88, "O111–Cu261": 1.96, "Hf150–O207": 2.51, "O207–Cu261": 1.83, "O233–Cu261": 1.84}}]}}, {"charge": "0", "formation_energy_eV": {"HSE06": 4.61, "HISS": 4.99, "r²SCAN": 4.3}, "in_HSE06": {"net_spin_moment_mu_B": 0, "atoms": [{"atom": "Cu261", "bonds_angstrom": {"O75": 1.793, "O207": 1.797, "O61": 1.852, "O233": 1.937}, "bond_angles_degrees": [82.2, 85.6, 86.0, 105.9, 160.6, 167.7], "iao_charge": 1.4}, {"atom": "Ga6", "bonds_angstrom": {"O234": 1.854, "O118": 1.867, "O203": 1.867, "O75": 1.945, "O240": 2.289}, "iao_charge": 1.09, "iao_charge_in_the_clean_stack": 1.07}, {"atom": "O93", "bonds_angstrom": {"In24": 2.096, "In37": 2.143, "In32": 2.164}, "bond_angles_degrees": [98.6, 99.4, 142.5], "iao_charge": -0.87, "iao_charge_in_the_clean_stack": -0.83}, {"atom": "In39", "bonds_angstrom": {"O102": 2.067, "O225": 2.083, "O70": 2.163, "O125": 2.242, "O204": 2.334}, "iao_charge": 1.16, "iao_charge_in_the_clean_stack": 1.18}, {"atom": "O61", "bonds_angstrom": {"Cu261": 1.852, "Ga27": 1.939, "Hf150": 2.088}, "bond_angles_degrees": [101.3, 125.6, 132.4], "iao_charge": -0.8, "iao_charge_in_the_clean_stack": -0.79}], "new_bonds_angstrom": {"In39–O204": 2.33, "O61–Cu261": 1.85, "O75–Cu261": 1.79, "O207–Cu261": 1.8, "O233–Cu261": 1.94}, "broken_bonds_angstrom": {"Ga6–O93": 2.64, "In39–O61": 3.37}, "largest_move_of_a_host_atom_angstrom": {"within 5 Å": 0.73, "beyond": 0.47}, "localised_orbitals": [{"eV": 2.25, "spin": "both", "filling": 0.0, "share_on_the_near_atoms": 0.93, "largest_shares": {"Cu261": 0.43, "O61": 0.13, "O207": 0.13, "O75": 0.1}}], "included_correction_for_periodic_images_eV": 0.0, "near_atoms_angstrom": {"Cu261": [0.0, 0.0, 0.0], "O75": [-0.55, 0.31, 1.68], "O207": [0.58, 0.08, -1.7], "O61": [0.02, 1.85, -0.06], "O233": [-0.63, -1.81, 0.27], "O192": [-2.64, -0.72, -1.03], "Ga27": [0.19, 2.29, 1.82], "In32": [-2.63, -0.26, 1.53], "O62": [2.5, -1.73, 0.42], "Hf151": [-1.55, -0.01, -2.78], "O238": [3.07, 0.93, 0.13], "Ga6": [0.35, -0.48, 3.22], "Hf149": [2.69, 0.67, -1.89], "O111": [-0.95, -2.0, -2.6], "Hf152": [-1.94, -2.71, -1.05], "O203": [0.54, -2.24, 2.64], "Hf150": [0.13, 3.01, -1.8], "O234": [2.05, 0.17, 2.86], "O240": [-0.09, 1.73, 3.65], "O70": [-3.01, 1.9, 1.98], "O93": [-2.25, -0.32, 3.66], "O225": [-1.41, 4.18, -0.81], "In39": [-2.82, 3.54, 0.58], "O125": [-4.05, 2.05, -0.57], "In37": [-2.19, 1.79, 4.04], "O118": [0.33, -0.79, 5.06], "In24": [-3.3, -2.07, 4.14], "O102": [-3.35, 4.73, 2.18], "O204": [-4.01, 4.67, -1.08]}}, "change of HSE06's formation energy in a cell of twice the area, eV": -0.09, "higher_forms_without_the_electronic_search": {"HSE06": [{"eV_higher": 0.05, "net_spin_moment_mu_B": 0, "new_bonds_angstrom": {"In32–O233": 2.21, "O75–Cu261": 1.87, "O111–Cu261": 1.94, "Hf150–O207": 2.5, "O207–Cu261": 1.82, "O233–Cu261": 1.83}}], "r²SCAN": [{"eV_higher": 0.19, "net_spin_moment_mu_B": 2, "new_bonds_angstrom": {"O62–Cu261": 2.03, "O75–Cu261": 1.93, "O207–Cu261": 1.81, "O233–Cu261": 1.91}}, {"eV_higher": 1.17, "net_spin_moment_mu_B": 0, "new_bonds_angstrom": {"Ga27–O234": 2.03, "In32–O233": 2.21, "Zn54–O96": 2.05, "O61–O75": 1.47, "O62–Cu261": 2.05, "O75–Cu261": 2.32, "Hf150–O207": 2.31, "O207–Cu261": 2.01, "O233–Cu261": 2.14}, "broken_bonds_angstrom": {"Ga6–O75": 3.2, "Ga6–O240": 2.52, "Ga27–O61": 2.77, "Zn54–O234": 3.13}}]}}, {"charge": "−1", "formation_energy_eV": {"HSE06": 5.38, "HISS": 6.03, "r²SCAN": 4.73}, "in_HSE06": {"net_spin_moment_mu_B": 1, "atoms": [{"atom": "Cu261", "bonds_angstrom": {"O207": 1.897, "O233": 1.918, "O75": 1.955, "O62": 2.349}, "bond_angles_degrees": [80.9, 100.4, 104.5, 104.8, 111.8, 147.4], "iao_charge": 1.33}], "new_bonds_angstrom": {"In32–O233": 2.28, "O62–Cu261": 2.35, "O75–Cu261": 1.95, "Hf150–O207": 2.41, "O207–Cu261": 1.9, "O233–Cu261": 1.92}, "largest_move_of_a_host_atom_angstrom": {"within 5 Å": 0.4, "beyond": 0.1}, "hirshfeld_spins": {"Cu261": 0.75}, "hyperfine_couplings_MHz": [{"atom": "Cu261", "isotope": "Cu-63", "isotropic": -186.5, "principal_values": [-711.3, -65.3, 217.2]}, {"atom": "O75", "isotope": "O-17", "isotropic": -47.0, "principal_values": [-78.9, -31.2, -31.0]}, {"atom": "O233", "isotope": "O-17", "isotropic": -32.4, "principal_values": [-54.6, -21.3, -21.2]}, {"atom": "O207", "isotope": "O-17", "isotropic": -16.0, "principal_values": [-37.8, -5.4, -4.8]}], "localised_orbitals": [{"eV": 3.59, "spin": "down", "filling": 0.0, "share_on_the_near_atoms": 0.7, "largest_shares": {"Cu261": 0.51}}], "included_correction_for_periodic_images_eV": 0.06, "near_atoms_angstrom": {"Cu261": [0.28, -0.61, -0.11], "O75": [-0.23, 0.3, 1.54], "O207": [0.73, 0.61, -1.48], "O233": [-0.99, -1.88, 0.57], "O61": [-0.64, 2.26, -0.02], "Ga27": [0.17, 2.18, 1.7], "In32": [-2.42, -0.34, 1.44], "O62": [2.29, -1.7, 0.41], "O192": [-2.64, -0.7, -1.06], "O111": [-0.65, -1.79, -2.26], "Hf151": [-1.56, 0.05, -2.72], "Ga6": [0.37, -0.48, 3.2], "O238": [3.16, 0.9, 0.17], "Hf150": [0.11, 2.93, -1.73], "Hf149": [2.75, 0.81, -1.87], "Hf152": [-2.0, -2.73, -1.02], "O203": [0.55, -2.29, 2.68]}}, "change of HSE06's formation energy in a cell of twice the area, eV": -0.09, "higher_forms_without_the_electronic_search": {"HSE06": [{"eV_higher": 0.1, "net_spin_moment_mu_B": 1, "new_bonds_angstrom": {"In32–O233": 2.2, "Ga36–O102": 2.29, "O61–Hf151": 2.17, "O75–Cu261": 1.96, "O106–Hf162": 2.72, "O111–Cu261": 2.33, "Hf150–O207": 2.21, "O207–Cu261": 1.89, "O233–Cu261": 1.94}, "broken_bonds_angstrom": {"Ga27–O61": 3.5, "Hf151–O207": 3.12}}], "r²SCAN": [{"eV_higher": 0.07, "net_spin_moment_mu_B": 1, "new_bonds_angstrom": {"In32–O233": 2.21, "O61–Hf151": 2.16, "O75–Cu261": 1.96, "O106–Hf162": 2.63, "O111–Cu261": 2.29, "Hf150–O207": 2.2, "O207–Cu261": 1.89, "O233–Cu261": 1.94}, "broken_bonds_angstrom": {"Ga27–O61": 3.48, "Hf151–O207": 3.12}}, {"eV_higher": 0.1, "net_spin_moment_mu_B": 1, "new_bonds_angstrom": {"In32–O233": 2.24, "O61–Cu261": 1.98, "O75–Cu261": 1.87, "Hf150–O207": 2.6, "O207–Cu261": 1.87, "O233–Cu261": 2.3}, "broken_bonds_angstrom": {"Ga6–O93": 2.71, "Ga6–O240": 2.52, "In32–O192": 2.68, "In39–O61": 2.94}}]}}, {"charge": "−2", "formation_energy_eV": {"HSE06": 8.32, "HISS": 9.47, "r²SCAN": 6.81}, "in_HSE06": {"net_spin_moment_mu_B": 0, "atoms": [{"atom": "Cu261", "bonds_angstrom": {"O207": 1.975, "O233": 2.128, "O75": 2.15}, "bond_angles_degrees": [74.4, 122.0, 136.7], "iao_charge": 0.76}, {"atom": "Ga6", "bonds_angstrom": {"O234": 1.843, "O75": 1.852, "O203": 1.853, "O118": 1.876}, "bond_angles_degrees": [98.4, 100.8, 102.1, 105.5, 106.2, 140.3], "iao_charge": 1.08, "iao_charge_in_the_clean_stack": 1.07}, {"atom": "O93", "bonds_angstrom": {"In24": 2.139, "Zn56": 2.177, "In37": 2.206, "In32": 2.236}, "bond_angles_degrees": [88.1, 89.3, 95.9, 98.5, 145.7, 159.2], "iao_charge": -0.95, "iao_charge_in_the_clean_stack": -0.83}, {"atom": "O240", "bonds_angstrom": {"Ga27": 1.984, "In25": 2.044, "In37": 2.101}, "bond_angles_degrees": [104.1, 106.9, 143.6], "iao_charge": -0.82, "iao_charge_in_the_clean_stack": -0.8}, {"atom": "In32", "bonds_angstrom": {"O230": 2.121, "O233": 2.195, "O75": 2.206, "O93": 2.236, "O70": 2.271, "O231": 2.289}, "iao_charge": 1.18, "iao_charge_in_the_clean_stack": 1.19}, {"atom": "O192", "bonds_angstrom": {"Hf151": 2.081, "Hf152": 2.093, "Hf155": 2.123}, "bond_angles_degrees": [102.9, 112.2, 125.4], "iao_charge": -0.78, "iao_charge_in_the_clean_stack": -0.81}, {"atom": "Zn56", "bonds_angstrom": {"O253": 1.936, "O118": 1.943, "O116": 1.979, "O93": 2.177}, "bond_angles_degrees": [89.0, 90.5, 92.1, 98.3, 122.8, 139.0], "iao_charge": 1.54, "iao_charge_in_the_clean_stack": 1.54}, {"atom": "O83", "bonds_angstrom": {"Ga20": 1.867, "Ga9": 1.876, "Ga30": 2.155}, "bond_angles_degrees": [114.8, 115.0, 117.2], "iao_charge": -0.8, "iao_charge_in_the_clean_stack": -0.87}], "new_bonds_angstrom": {"In32–O233": 2.19, "Zn56–O93": 2.18, "O75–Cu261": 2.15, "Hf150–O207": 2.4, "O207–Cu261": 1.97, "O233–Cu261": 2.13}, "broken_bonds_angstrom": {"Ga6–O93": 2.87, "Ga6–O240": 2.58, "In32–O192": 2.73, "Zn56–O83": 2.61}, "largest_move_of_a_host_atom_angstrom": {"within 5 Å": 0.46, "beyond": 0.51}, "localised_orbitals": [{"eV": 1.34, "spin": "both", "filling": 1.0, "share_on_the_near_atoms": 0.98, "largest_shares": {"Cu261": 0.91}}, {"eV": 1.59, "spin": "both", "filling": 1.0, "share_on_the_near_atoms": 0.97, "largest_shares": {"Cu261": 0.84}}, {"eV": 1.8, "spin": "both", "filling": 1.0, "share_on_the_near_atoms": 0.96, "largest_shares": {"Cu261": 0.81}}, {"eV": 2.13, "spin": "both", "filling": 1.0, "share_on_the_near_atoms": 0.96, "largest_shares": {"Cu261": 0.77}}], "included_correction_for_periodic_images_eV": 0.2, "near_atoms_angstrom": {"Cu261": [0.37, -0.53, -0.13], "O75": [-0.3, 0.3, 1.74], "O207": [0.61, 0.58, -1.74], "O233": [-1.08, -1.9, 0.62], "O61": [-0.58, 2.2, 0.0], "Ga27": [0.17, 2.16, 1.75], "In32": [-2.39, -0.39, 1.54], "O192": [-2.64, -0.75, -1.16], "O62": [2.39, -1.74, 0.4], "Hf151": [-1.46, 0.04, -2.67], "O111": [-0.7, -1.89, -2.39], "Ga6": [0.53, -0.59, 3.14], "O238": [3.11, 0.89, 0.14], "Hf149": [2.67, 0.77, -1.89], "Hf150": [0.09, 2.91, -1.75], "Hf152": [-1.96, -2.73, -1.02], "O203": [0.62, -2.37, 2.63], "O234": [2.25, 0.05, 2.98], "O70": [-2.91, 1.76, 2.04], "O240": [-0.08, 1.85, 3.7], "O93": [-2.26, -0.44, 3.77], "O230": [-4.36, -0.21, 0.79], "O231": [-3.35, -2.41, 2.02], "Hf155": [-4.67, -0.16, -1.33], "In37": [-2.15, 1.74, 4.04], "O118": [0.37, -0.84, 4.99], "In24": [-3.42, -2.21, 4.11], "Zn56": [-1.41, -0.71, 5.75], "In25": [0.71, 2.23, 5.54], "O116": [-1.43, 1.24, 6.1], "O253": [-2.56, -2.25, 6.0], "Ga30": [-2.27, 1.41, 7.78], "O83": [-0.9, -0.18, 8.26], "Ga9": [0.92, 0.26, 8.41], "Ga20": [-1.52, -1.39, 9.54]}}, "change of HSE06's formation energy in a cell of twice the area, eV": -0.09, "higher_forms_without_the_electronic_search": {"HSE06": [{"eV_higher": 0.11, "net_spin_moment_mu_B": 0, "new_bonds_angstrom": {"In32–O233": 2.14, "O61–Hf151": 2.18, "O62–Cu261": 2.11, "O64–Hf173": 2.11, "O75–Cu261": 2.22, "O89–Hf174": 2.37, "O106–Hf162": 2.27, "O136–Hf147": 2.79, "Hf150–O207": 2.52, "O207–Cu261": 2.02, "O233–Cu261": 2.13}, "broken_bonds_angstrom": {"Ga27–O61": 3.33, "In32–O192": 2.7, "O64–Hf180": 3.07, "O89–Hf173": 2.93, "O109–Hf147": 3.1, "O140–Hf179": 2.86, "Hf154–O217": 3.09}}], "r²SCAN": [{"eV_higher": 0.08, "net_spin_moment_mu_B": 0, "new_bonds_angstrom": {"In32–O233": 2.18, "O61–Hf151": 2.18, "O62–Cu261": 2.11, "O64–Hf173": 2.12, "O75–Cu261": 2.18, "O89–Hf174": 2.35, "O106–Hf162": 2.3, "O136–Hf147": 2.76, "Hf150–O207": 2.56, "O207–Cu261": 1.98, "O233–Cu261": 2.09}, "broken_bonds_angstrom": {"Ga27–O61": 3.29, "O64–Hf180": 3.06, "O89–Hf173": 2.91, "O109–Hf147": 3.1, "O140–Hf179": 2.84, "Hf154–O217": 3.06}}, {"eV_higher": 0.22, "net_spin_moment_mu_B": 0, "new_bonds_angstrom": {"In32–O233": 2.24, "O61–Hf151": 2.15, "O75–Cu261": 2.09, "O106–Hf162": 2.67, "Hf150–O207": 2.13, "O207–Cu261": 1.92, "O233–Cu261": 2.02}, "broken_bonds_angstrom": {"Ga27–O61": 3.53, "Hf151–O207": 3.23}}]}}], "charges_tried_and_not_held": {"r²SCAN": {"+4": "a hole lay in the stack's own filled states, wholly or in part", "+3": "a hole lay in the stack's own filled states, wholly or in part"}}, "agreement_of_the_functionals": {"formation_energies_of_one_sign": "5 of 5"}, "run_times": ["r²SCAN relaxation in our DFT code (260 atoms): 227 s on 16 vCPUs (AMD EPYC).", "search of the defect's forms with the learned potential PET-MAD, 2 runs (260 atoms): 168 to 233 s each on 16 vCPUs (Intel Xeon).", "r²SCAN single point with a search for lower states in our DFT code (260 atoms): 201 s on 32 vCPUs (AMD EPYC).", "r²SCAN rough single points on the proposed forms in our DFT code, 6 runs (260 atoms): 77 to 425 s each on 16 vCPUs (AMD EPYC 9755, Intel Xeon 6975P-C).", "r²SCAN relaxation in our DFT code, 32 runs (260 atoms): 14 to 57 s each on one H100.", "relaxations with a learned potential, and not DFT, 8 runs (260 atoms): 7 to 24 s each on one shared H100.", "r²SCAN single point with a search for lower states in our DFT code, 5 runs (260 atoms): 22 to 37 s each on one H100.", "HSE06 relaxation in our DFT code (260 atoms): 405 s on 32 vCPUs (AMD EPYC).", "HSE06 single point with a search for lower states in our DFT code (260 atoms): 1,134 s on 32 vCPUs (AMD EPYC).", "HSE06 relaxation in our DFT code, 15 runs (260 to 520 atoms): 26 to 199 s each on one H100.", "HSE06 single point with a search for lower states in our DFT code, 10 runs (260 atoms): 62 to 132 s each on one H100.", "HISS single point with a search for lower states in our DFT code, 5 runs (260 atoms): 95 to 168 s each on one H100.", "HISS single point with a search for lower states in our DFT code (260 atoms): 1,857 s on 32 vCPUs (Intel Xeon).", "TASK single point with a search for lower states in our DFT code, 5 runs (260 atoms): 20 to 35 s each on one H100.", "TASK single point with a search for lower states in our DFT code (260 atoms): 219 s on 32 vCPUs (AMD EPYC).", "HSE06 relaxation in our DFT code (520 atoms): 54 s on one H200."]}